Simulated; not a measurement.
{"formula": "Cs2Cu3CrF12", "space_group": "R-3m", "property": "relaxed structure and formation energy", "method": {"name": "r²SCAN+U (U = 1 eV on Cr)", "program": "dft", "known_error": "On oxides and halides with a U in our tests, it missed measured formation enthalpies by 0.03 eV per atom and volumes by 1% on average. Its competing phases and elements may have used any of our builds. Put on one zero, their energies agreed within 0.13 meV per atom in nine of ten, but about one magnetic run in fifty ended in another state."}, "notes": ["A learned potential took the relaxation's first steps, and DFT finished it. No distortion of lower symmetry was looked for, except any that an order of spins or orbitals brings, so the crystal may be unstable against one.", "The hull is built from a list of measured and predicted phases of these elements, in the same method. Most of those were relaxed by a learned potential and then loosely by DFT, which in a few left the potential's cell as it was.", "The energies of the metals with a U, and of O₂, F₂ and Cl₂, each have a shift that is fitted to measured formation enthalpies.", "In our tests on fluorides of Cr and Co, the method favoured the metal's higher valence by about 0.2 eV per metal atom, which bears on the energy above the hull.", "The states at the Fermi level are averaged over about 0.1 eV.", "A label such as F1 counts that element's sites, in the structure's order.", "The formation energy is relative to bcc Cs, fcc Cu, Cr's fitted energy and F₂'s fitted energy.", "Our list of phases has no other structure of this formula, so none was compared.", "r²SCAN+U can choose the wrong magnetic order, or give one to a crystal that really has none."], "caution": "Some of these results are doubtful; see the notes after them.", "structure": {"cell": {"a": 7.146, "c": 18.358}, "sites": [["Cs", "6c", 0, 0, 0.3784], ["Cu", "9d", 0.5, 0, 0.5], ["Cr", "3a", 0, 0, 0], ["F", "18h", 0.1281, 0.8719, 0.9427], ["F", "18h", 0.1288, 0.8712, 0.1875]], "relaxed_in": "r²SCAN+U (U = 1 eV on Cr)", "before_relaxation": {"source": "a guess, made by putting other elements into another crystal's structure, and relaxing or resizing it with learned potentials", "space_group": "R-3m", "cell": {"a": 7.121, "c": 18.304}, "sites": [["Cs", "6c", 0, 0, 0.3779], ["Cu", "9d", 0.5, 0, 0.5], ["Cr", "3a", 0, 0, 0], ["F", "18h", 0.1277, 0.8723, 0.9433], ["F", "18h", 0.1295, 0.8705, 0.1881]]}}, "values": {"formation_energy_eV_per_atom": -2.436, "energy_above_hull_meV_per_atom": 0, "band_gap_eV": 0.0, "states_at_fermi_level_per_eV_per_atom": 0.45, "unenhanced_sommerfeld_coefficient_mJ_per_K2_per_mol_of_atoms": 1.06, "density_g_per_cm3": 4.52, "volume_Å3_per_atom": 15.03, "magnetic_order": "ferrimagnetic", "kind_of_order_is_decided_in_this_method": true, "net_moment_μB_per_formula_unit": 1.18, "dimensions_of_bonding": 3, "is_polar": false, "nearest_neighbours_Å": {"Cr–F": 1.9, "Cu–F": 1.91, "Cs–F": 3.13}, "neighbours": {"Cs": "15 F (6 at 3.13 to 3.16 and 9 at 3.61 to 3.64 Å) [3 more F at 3.85 Å]", "Cu": "6 F (4 at 1.91 and 2 at 2.06 Å) [CuF₆ octahedron]", "Cr": "6 F at 1.90 Å [CrF₆ octahedron]", "F1": "1 Cr at 1.90 Å, 1 Cu at 2.06 Å (Cr–F–Cu 137°) and 3 Cs (1 at 3.16 and 2 at 3.61 Å)", "F2": "2 Cu at 1.91 Å (138° apart) and 1 Cs at 3.13 Å"}, "shortest_distances_of_other_pairs_Å": {"Cu–Cu": 3.57, "Cu–Cr": 3.69}, "lowest_mixture_of_other_formulas": [{"formula": "CsCu2F6", "space_group": "I4_1/amd", "share_of_atoms": 0.5, "formation_energy_eV_per_atom": -2.154, "structure_is_from": "the Materials Project"}, {"formula": "CsCuCrF6", "space_group": "Imma", "share_of_atoms": 0.5, "formation_energy_eV_per_atom": -2.715, "structure_is_from": "the Materials Project"}], "energy_above_that_mixture_meV_per_atom": -1}, "notes_on_the_results": {"notes": ["Through its 6 F, Cu shares corners with 4 Cu (Cu–F–Cu 138°) and 2 Cr. Through its 6 F, Cr shares corners with 6 Cu. That count leaves out Cs.", "The relaxed crystal is itself among the listed phases, one built by analogy with a form of Cs₂Cu₃CoF₁₂.", "In its magnetic order, a distortion strains the crystal by up to 1.6% and shifts atoms by up to 0.09 Å, which is averaged out in the structure that is given. Before that averaging, 2/3 of Cu has 6 F (2 at 1.89, 2 at 1.93 and 2 at 2.02 Å) and 1/3 has 6 F (4 at 1.91 and 2 at 2.15 Å).", "Occupations of the d shells' natural orbitals, out of 1 for each spin, with U = 1 eV on Cr: Cr, majority 0.97, 0.95, 0.93, 0.26, 0.24 and minority 0.21, 0.20, 0.10, 0.09 × 2.", "The electrons with a U may settle in several states, and this is the lowest that a search found in this cell.", "Any gap is under 0.05 eV. Its Fermi level lies about 0.1 eV below a gap of about 0.3 eV, with 1 hole between them for every 18 atoms.", "The crystal comes out as a metal with its U, which suits insulators: a U favours moments, and an order of charges or orbitals that would open a gap can be missed."]}, "run_times": {"relaxation_and_ground_state": ["The learned potential PET-OMat, first guess at the structure, which DFT may not use (18 atoms): 8 s on 4 vCPUs (AMD EPYC).", "r²SCAN+U single point, 10 runs (18 atoms): from 10 s (4×4×4 k-mesh, light settings) to 26 s (48 k-points, spin-polarised) on 4 vCPUs, summing to 2.7 min.", "r²SCAN+U single point, 33 runs (spin-polarised): from 7 s (18 atoms, 4×4×4 k-mesh, light settings) to 3.9 min (36 atoms, 192 k-points) on 16 vCPUs, summing to 16 min.", "r²SCAN+U search for the lowest filling of the orbitals, 3 runs (18 atoms, 2×2×2 k-mesh, spin-polarised, light settings): 15 to 40 s each on 4 vCPUs, summing to 79 s.", "r²SCAN+U relaxation, 12 runs (spin-polarised): from 15 s (18 atoms, 5×5×5 k-mesh, 5 steps) to 4.5 min (36 atoms, 72 k-points, 19 steps) on 16 vCPUs, summing to 19 min.", "r²SCAN+U single point with band energies, 2 runs (18 atoms, 432 k-points, spin-polarised): 35 s (bands at 50 k-points) and 64 s (bands at 239 k-points) on 16 vCPUs (AMD EPYC).", "Together these used 10 vCPU-hours."]}}